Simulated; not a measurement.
{"formula": "MgSb2F12", "space_group": "C2", "property": "Pockels effect", "method": {"name": "r²SCAN perturbation theory for χ⁽²⁾, the Raman tensors and the Born charges, and r²SCAN+rVV10 finite displacements for the vibrations at Γ, in a clamped cell at 0 K and at low optical frequency", "program": "The DFT code, with our own scripts for combining those by Veithen, Gonze and Ghosez's formula", "known_error": "In our tests on ten bulk crystals with gaps over 1.5 eV in r²SCAN, a main entry was typically 16% from the measured one and 0.6 to 1.3 times it, but three or four times off against films of AlN and GaN, and other entries were rougher."}, "notes": ["r is in Voigt's notation, with x along a, y along b and z normal to both. Symmetry gives the entries that aren't listed, and all change sign in the inverted crystal.", "Each largest value is over all polarisations of the light and directions of the field. The field's sense, which isn't given, is the one that makes r positive, and its parts' signs follow that.", "A field E changes the refractive index n by −n³rE/2.", "The electrons' and the ions' parts are given for the six largest entries only.", "The values leave out spin–orbit coupling.", "The remaining notes are on the crystal's structure and ground state.", "The gap of a halide in r²SCAN+rVV10 is typically 25 to 35% too narrow, by our tests."], "caution": "The crystal's structure or ground state is in some doubt; see the notes after the results.", "values": {"largest_r_pm_per_V": 0.15, "largest_n3r_pm_per_V": 0.47, "largest_n3r_over_the_permittivity_along_the_field_pm_per_V": 0.11, "of_the_largest_r": {"light_polarised": "at θ = 74° from z and φ = 180° from x", "field": "along b", "electrons_part_pm_per_V": 0.01, "ions_part_pm_per_V": 0.14, "clamped_permittivity_along_the_field": 4.42, "vibrations_that_give_most": [{"frequency_cm-1": 255, "part_pm_per_V": -0.22, "kinetic_energy": "77% on F and 23% on Sb"}, {"frequency_cm-1": 368, "part_pm_per_V": 0.19, "kinetic_energy": "48% on F and 47% on Mg"}, {"frequency_cm-1": 308, "part_pm_per_V": 0.13, "kinetic_energy": "93% on F"}]}, "r_pm_per_V": {"r12": 0.14, "r22": -0.12, "r41": 0.07, "r61": 0.06, "r52": -0.05, "r43": -0.03, "r32": -0.03, "r63": 0.02}, "electrons_parts_pm_per_V": {"r12": 0.01, "r22": -0.02, "r41": 0.0, "r61": 0.01, "r52": 0.0, "r43": -0.01}, "ions_parts_pm_per_V": {"r12": 0.12, "r22": -0.1, "r41": 0.07, "r61": 0.05, "r52": -0.05, "r43": -0.03}, "refractive_indices_for_light_polarised": {"at θ = 9° from z and φ = 0° from x": 1.452, "along b": 1.46, "at θ = 81° from z and φ = 180° from x": 1.46}}, "structure": {"cell": {"a": 4.894, "b": 8.456, "c": 9.285, "beta": 100.61}, "sites": [["Mg", "2a", 0, 0, 0], ["Sb", "4c", 0.0932, 0.6668, 0.2653], ["F", "4c", 0.0931, 0.8254, 0.8723], ["F", "4c", 0.1255, 0.5188, 0.872], ["F", "4c", 0.1487, 0.1558, 0.8724], ["F", "4c", 0.1986, 0.6712, 0.6326], ["F", "4c", 0.202, 0.3289, 0.6339], ["F", "4c", 0.2149, 0.0009, 0.6329]], "relaxed_in": "r²SCAN+rVV10", "starting_structure": "a guess, made by putting other elements into another crystal's structure, and relaxing or resizing it with learned potentials"}, "ground_state": {"method": "r²SCAN+rVV10", "program": "dft", "energy_above_hull_meV_per_atom": 9, "magnetic_order": "none"}, "notes_on_the_results": {"notes": ["The electrons' response keeps r²SCAN's own gap, which is about 5.4 eV on its k-mesh, though a mesh can miss the band edges. The cell is clamped, as above its acoustic resonances, so the part that a piezoelectric strain adds is left out.", "The product n³r is largest for about the same light and field as r.", "The ratio of n³r to the clamped permittivity along the field is largest for about the same light and field as r.", "The remaining notes are on the crystal's structure and ground state.", "The crystal's relaxation began in space group P1 with 15 atoms in the primitive cell, and ended within 0.03 Å of the higher symmetry of space group C2.", "The crystal lies 9 meV per atom above another structure of this formula, one built by analogy with a form of MnSb₂F₁₂, in space group P-1."]}, "run_times": {"this_property": ["r²SCAN DFPT Raman tensors and χ⁽²⁾ with their ground state (15 atoms, 32 k-points, further k-points of its own for the field's response): 90 s on 16 vCPUs (Intel Xeon).", "r²SCAN+rVV10 finite-difference Γ-point phonons with their ground state (15 atoms, 60 k-points): 5.3 min on 16 vCPUs (Intel Xeon).", "r²SCAN DFPT permittivity and Born charges with their ground state (15 atoms, 60 k-points, further k-points of its own for the field's response): 9 s on 16 vCPUs (AMD EPYC).", "Together these used 1.9 vCPU-hours."]}}